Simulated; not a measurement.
{"formula": "Fe7Al4Ge6", "space_group": "Im-3m", "property": "magnetic moments under pressure", "method": {"name": "r²SCAN, from cells of slightly less and more volume with the shape and atoms relaxed, at 0 K", "program": "dft", "known_error": "In our tests of r²SCAN on three strongly magnetic metals, the net moment's fall with pressure was within 12% of the measured one in two of them, but three times too small in YFe₂, and in 29 crystals whose d ln m/d ln V was 1 or more, another meta-GGA found no magnetic order in half, and typically differed by a factor of two in the rest."}, "notes": ["The remaining notes are on the crystal's structure and ground state.", "r²SCAN puts the magnetic metals Cr, Fe and Co too low in energy beside many of their compounds, so one that has been made can seem unstable, most of all where that element is among its competing phases.", "r²SCAN can give a metal moments that are too large, or that the real one lacks, and can choose the wrong order."], "structure": {"cell": {"a": 7.698}, "sites": [["Fe", "2a", 0, 0, 0], ["Fe", "12d", 0.25, 0, 0.5], ["Al", "8c", 0.25, 0.25, 0.25], ["Ge", "12e", 0.3031, 0, 0]], "relaxed_in": "r²SCAN", "starting_structure": "a calculated one from the Alexandria database"}, "values": {"log_moment_slope_with_log_volume": 1.58, "hydrostatic_bulk_modulus_GPa": 137}, "ground_state": {"method": "r²SCAN", "program": "dft", "energy_above_hull_meV_per_atom": 149, "magnetic_order": "ferrimagnetic"}, "notes_on_the_results": {"notes": ["With 2% less and more volume (steps of 0.02 in ln V), and the shape and atoms relaxed, in the same magnetic order, the pressure changes by +2.89 and −2.61 GPa, which is a bulk modulus of 137 GPa.", "The integral of the spin density's size, which is 0.90 μB per atom, changes by −3.15% when squeezed and by +3.17% when stretched, so d ln m/d ln V is 1.58. The net moment changes by −0.095 and +0.081 μB per formula unit."]}, "run_times": {"this_property": ["r²SCAN relaxation in a fixed cell, 3 runs (17 atoms, 8×8×8 k-mesh, spin-polarised, 3 steps): 22 to 28 s each on 16 vCPUs (AMD EPYC), summing to 78 s."]}}